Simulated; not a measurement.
{"formula": "ZnGaON", "space_group": "P3m1", "property": "Bader charges", "method": {"name": "r²SCAN, with Bader's analysis of the density", "program": "our DFT code", "known_error": "In our tests on over 100 crystals, our DFT code's and VASP's mean charges of an element differed by 0.01 e in the median, and by about 0.3 e at most, in perchlorates, where our DFT code's match a calculation with all the electrons."}, "notes": ["Sites are numbered by element in the order of the structure's list, and are given only where an element's atoms differ by 0.05 e or more.", "A Bader charge is not an oxidation state: in a salt it's usually smaller, and in an alloy it also counts how the atoms share the space.", "Our own script averages the atoms' charges, and gives any maximum of the density on a bond between two like atoms of a non-metal or metalloid to those atoms.", "The remaining notes are on the crystal's structure and ground state.", "The gap of an oxide of Zn, Cd, In or tetravalent Sn in r²SCAN is often half the real one."], "structure": {"cell": {"a": 6.453, "c": 10.383}, "sites": [["Zn", "1a", 0, 0, 0], ["Zn", "1b", "1/3", "2/3", 0.2636], ["Zn", "3d", 0.495, 0.505, 0.5203], ["Zn", "3d", 0.8291, 0.1709, 0.7664], ["Ga", "1a", 0, 0, 0.5094], ["Ga", "1b", "1/3", "2/3", 0.7604], ["Ga", "3d", 0.5055, 0.4945, 0.0015], ["Ga", "3d", 0.8358, 0.1642, 0.2509], ["O", "1a", 0, 0, 0.8085], ["O", "1b", "1/3", "2/3", 0.0708], ["O", "3d", 0.5079, 0.4921, 0.3136], ["O", "3d", 0.8398, 0.1602, 0.5585], ["N", "1a", 0, 0, 0.3205], ["N", "1b", "1/3", "2/3", 0.5727], ["N", "3d", 0.4947, 0.5053, 0.8215], ["N", "3d", 0.83, 0.17, 0.0708]], "relaxed_in": "r²SCAN", "starting_structure": "a calculated one from the Open Quantum Materials Database"}, "values": {"mean_charges_e": {"Zn": 1.2, "Ga": 1.72, "O": -1.31, "N": -1.61}, "charges_of_unlike_sites_e": {"Zn1": 1.16, "Zn2": 1.28, "Zn3": 1.22, "Zn4": 1.17, "Ga1": 1.86, "Ga2": 1.68, "Ga3": 1.67, "Ga4": 1.74, "N1": -1.62, "N2": -1.57, "N3": -1.6, "N4": -1.62}, "mean_basin_volumes_Å3": {"Zn": 10.6, "Ga": 9.3, "O": 13.0, "N": 13.8}}, "ground_state": {"method": "r²SCAN", "program": "our DFT code", "energy_above_hull_meV_per_atom": 93, "magnetic_order": "none"}, "notes_on_the_results": {"notes": ["The remaining notes are on the crystal's structure and ground state.", "The crystal lies 93 meV per atom above another structure of this formula, one from our own calculations in space group P3m1 too but with its atoms arranged differently."]}, "run_times": {"this_property": ["Our DFT code, r²SCAN single point with Bader charges (32 atoms, 288 k-points): 46 s on 16 vCPUs (AMD EPYC)."]}}